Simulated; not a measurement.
{"formula": "RbSrPu2I8", "space_group": "P2/m", "property": "electric field gradients and quadrupole couplings", "method": {"name": "r²SCAN+U (U = 1 eV on Pu)", "program": "dft", "known_error": "In our tests on 74 crystals, none a known magnet or with a U, 83 quadrupole couplings lay typically 10% from the measured ones, but small ones can be far off, and in four salts with nearly degenerate d orbitals Fe's Mössbauer splittings were mostly 1.6 to 3 times too large."}, "notes": ["The gradients are for atoms at rest. Vzz is the tensor's principal value of largest size. A coupling is the size of eQVzz/h, for the isotope's tabulated quadrupole moment Q (Stone, IAEA, INDC(NDS)-0833, 2021). A site's number counts its element's sites in the structure's order.", "Spin–orbit coupling is left out, which can move the gradients at and beside Pu and I. In our tests it moved some heavy elements' by next to nothing, and Bi's in Bi₂Se₃ by over half.", "The gradients are those of the magnetic state, whose order, uneven filling of the orbitals or slight distortion can give a site a gradient or an asymmetry that the structure's symmetry forbids. Where it makes a site's atoms differ, the largest is given. An NQR line leaves out the hyperfine field of that order, which would split it.", "The remaining notes are on the crystal's structure and ground state.", "In our tests, r²SCAN+U put plutonium's dihalides, Pu₂Cl₅ and Pu₂Br₅ 40 to 110 meV per atom below mixtures of the metal and the trihalide. That is doubtful, since a study of the phase diagram of Pu and PuCl₃ found no lower chloride (Los Alamos report LADC-5728).", "The ground state's moments on plutonium are the spins alone, without the orbital moments that spin–orbit coupling brings. The real moments on plutonium, and their order, may be quite different, and in many such metals they vanish.", "r²SCAN+U can choose the wrong magnetic order, or give one to a crystal that really has none."], "caution": "Some of these results are doubtful; see the notes after them.", "values": {"sites": {"Rb": {"Vzz_1e21_V_per_m2": 1.11, "asymmetry": 0.03, "isotope": "87Rb", "quadrupole_coupling_size_MHz": 3.58, "highest_NQR_line_MHz": 1.79}, "Sr": {"Vzz_1e21_V_per_m2": 3.66, "asymmetry": 0.71, "isotope": "87Sr", "quadrupole_coupling_size_MHz": 27.0, "highest_NQR_line_MHz": 4.32}, "Pu": {"Vzz_1e21_V_per_m2": null}, "I1": {"Vzz_1e21_V_per_m2": -13.7, "asymmetry": 0.63, "Vzz_axis": "at 86° to its shortest bond (to Pu)", "isotope": "127I", "quadrupole_coupling_size_MHz": 228, "highest_NQR_line_MHz": 64.0}, "I2": {"Vzz_1e21_V_per_m2": -19.9, "asymmetry": 0.31, "Vzz_axis": "at 84° to its shortest bond (to Pu)", "isotope": "127I", "quadrupole_coupling_size_MHz": 331, "highest_NQR_line_MHz": 97.5}, "I3": {"Vzz_1e21_V_per_m2": 18.0, "asymmetry": 0.32, "Vzz_axis": "at 14° to its shortest bond (to Pu)", "isotope": "127I", "quadrupole_coupling_size_MHz": 300, "highest_NQR_line_MHz": 88.1}}}, "structure": {"cell": {"a": 7.492, "b": 9.779, "c": 7.936, "beta": 91.22}, "sites": [["Rb", "1a", 0, 0, 0], ["Sr", "1b", 0, 0.5, 0], ["Pu", "2l", 0.5, 0.2513, 0.5], ["I", "2m", 0.2673, 0, 0.6287], ["I", "2n", 0.2595, 0.5, 0.6502], ["I", "4o", 0.2646, 0.2699, 0.1658]], "relaxed_in": "r²SCAN+U (U = 1 eV on Pu)", "starting_structure": "a calculated one from the Alexandria database"}, "ground_state": {"method": "r²SCAN+U", "program": "dft", "energy_above_hull_meV_per_atom": 41, "magnetic_order": "ferromagnetic", "kind_of_order_is_decided_in_this_method": false}, "notes_on_the_results": {"notes": ["In 10²¹ V/m², Vzz comes out as −11.0 (asymmetry 0.04) at Pu. That isn't given as a value, since the f shell may be partly filled, and this calculation can't be relied on for which of its orbitals are filled.", "By Löwdin's projections, I1's p orbital along the axis of Vzz holds 1.84 electrons, and the two across it 1.75 each on average; I2's p orbital along the axis of Vzz holds 1.85 electrons, and the two across it 1.73 each on average; I3's p orbital along the axis of Vzz holds 1.72 electrons, and the two across it 1.85 each on average. These counts move charge from anions to cations, so they compare only between sites with like neighbours, and to about 0.03 electron. In our tests an imbalance of under 0.2 electron followed the gradient poorly.", "At Rb and Sr, a coarser mesh of k-points may change the gradient by up to a quarter, or by 0.04 × 10²¹ V/m² where it is small.", "The remaining notes are on the crystal's structure and ground state.", "The magnetic order is undecided, since the lowest states are too close to rank with confidence.", "The electrons with a U may settle in several states, and this is the lowest that a search found in this cell.", "The ground state's Fermi level lies about 0.1 eV above a gap of about 0.9 eV, with 1 electron between them for every 12 atoms, and about 0.1 eV below a gap of about 0.7 eV, with 1 hole between them for every 12 atoms.", "The crystal comes out as a metal with its U, which suits insulators: a U favours moments, and an order of charges or orbitals that would open a gap can be missed."]}, "run_times": {"this_property": ["r²SCAN+U single point with electric field gradients, 2 runs (12 atoms, spin-polarised): 2.9 min (160 k-points) and 4.5 min (320 k-points) on 16 vCPUs (Intel Xeon).", "r²SCAN+U single point (12 atoms, 160 k-points, spin-polarised): 2.5 min on 16 vCPUs (Intel Xeon).", "Together these used 2.6 vCPU-hours."]}}